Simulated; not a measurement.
{"formula": "HfZrCu2Si4", "space_group": "P4mm", "property": "electric field gradients and quadrupole couplings", "method": {"name": "r²SCAN", "program": "dft", "known_error": "In our tests on 74 crystals, 83 quadrupole couplings of various elements lay typically 10% from the measured ones, and within 25% four times in five, though small ones can be far off."}, "notes": ["The gradients are for atoms at rest. Vzz is the tensor's principal value of largest size. A coupling is the size of eQVzz/h, for the isotope's tabulated quadrupole moment Q (Stone, IAEA, INDC(NDS)-0833, 2021). A site's number counts its element's sites in the structure's order.", "Spin–orbit coupling is left out, which can move the gradients at and beside Hf. In our tests it moved some heavy elements' by next to nothing, and Bi's in Bi₂Se₃ by over half."], "caution": "Some of these results are doubtful; see the notes after them.", "values": {"sites": {"Hf": {"Vzz_1e21_V_per_m2": -1.04, "asymmetry": 0.0, "isotope": "177Hf", "quadrupole_coupling_size_MHz": 84.6, "highest_NQR_line_MHz": 18.1}, "Zr": {"Vzz_1e21_V_per_m2": 0.62, "asymmetry": 0.0, "isotope": "91Zr", "quadrupole_coupling_size_MHz": 2.65, "highest_NQR_line_MHz": 0.794}, "Cu": {"Vzz_1e21_V_per_m2": 0.79, "asymmetry": 0.25, "Vzz_axis": "along c", "isotope": "63Cu", "quadrupole_coupling_size_MHz": 4.2, "highest_NQR_line_MHz": 2.12}, "Si1": {"Vzz_1e21_V_per_m2": 3.28, "asymmetry": 0.0}, "Si2": {"Vzz_1e21_V_per_m2": 3.59, "asymmetry": 0.0}, "Si3": {"Vzz_1e21_V_per_m2": -4.75, "asymmetry": 0.05}}}, "structure": {"cell": {"a": 3.674, "c": 9.05}, "sites": [["Hf", "1a", 0, 0, 0], ["Zr", "1b", 0.5, 0.5, 0.4687], ["Cu", "2c", 0.5, 0, 0.7378], ["Si", "1a", 0, 0, 0.5701], ["Si", "1b", 0.5, 0.5, 0.9059], ["Si", "2c", 0.5, 0, 0.2325]], "relaxed_in": "r²SCAN", "starting_structure": "a calculated one from the Open Quantum Materials Database"}, "ground_state": {"method": "r²SCAN", "program": "dft", "energy_above_hull_meV_per_atom": 21, "magnetic_order": "none"}, "notes_on_the_results": {"notes": ["By Löwdin's projections, Cu's d orbitals hold 9.68 electrons, and dxy + dx²−y² − (dxz + dyz)/2 − dz² is +0.03, with z along the axis of Vzz. These counts move charge from anions to cations, so they compare only between sites with like neighbours, and to about 0.03 electron. A positive imbalance makes Vzz more positive, but uneven p orbitals, which aren't counted, often outweigh it.", "At Hf, Zr, Si1, Si2 and Si3, a coarser mesh of k-points may change the gradient by up to a quarter, or by 0.04 × 10²¹ V/m² where it is small."]}, "run_times": {"this_property": ["r²SCAN single point with electric field gradients (8 atoms, 3,072 k-points): 24 s on 16 vCPUs (AMD EPYC).", "r²SCAN single point with electric field gradients (8 atoms, 1,440 k-points): 33 s on 4 vCPUs (AMD EPYC).", "r²SCAN single point (8 atoms, 726 k-points): 27 s on 4 vCPUs (AMD EPYC).", "Together these used 10 vCPU-minutes."]}}